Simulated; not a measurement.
{"step": "SiC* → C* + Si*", "face": "RhAl(110)", "about": "Part of a survey of atoms and small clusters of C, B, Si and P, some with N or O, which a precursor or co-reactant might leave in the thermal atomic layer deposition of RhAl on itself. The slab was cut from the crystal at rev-vdW-DF2's lattice (a = 2.990 Å), and is 6.4 Å thick, with its lowest 50% of atoms held and Al and Rh outermost. In rev-vdW-DF2 it had the lowest surface energy of 8 endings of 5 low-index faces that aren't polar, each in its smallest cell, at chemical potentials midway between those of the film's equilibria with its two neighbouring solids. In rev-vdW-DF2's tests of this slab with Cl, CO and an adatom, a finer k-mesh than the energies' moved an energy of adsorption by up to 0.04 eV (2.3%), a wider cell (where the site was the same) by 0.009 eV (0.5%), and more held layers by 0.06 eV (3.7%), where the percentages are of those energies' mean size.", "method": "Plane-wave PAW DFT in our DFT code. rev-vdW-DF2 made the structures and vibrations, from starts that learned potentials proposed, and r²SCAN+rVV10, optB88-vdW and RPBE are single points on those structures. optB88-vdW is close kin to rev-vdW-DF2, so their agreement shows little, and RPBE has no dispersion, so it binds large fragments too weakly. A star marks what is adsorbed. Each fragment is alone in its cell on a clean face, where a film that grows is crowded and rough. Energies are electronic, with no zero-point energy unless they say so. The slab is Al32Rh32, with its lowest 32 atoms held, in a cell of 1.01 nm² by 22.5 Å, with a dipole correction. Its k-mesh is 2×2 shifted for structures and 3×3 for energies, which are extrapolated from a Gaussian smearing of 0.2 eV. Each energy had a search for lower electronic states. rev-vdW-DF2's also tested for a magnet, and the other methods have spin only where it found one. Wavenumbers are with the slab held still, so by the reduced mass the stretch of a bond to one of its atoms is too low, by up to about half where that atom is much the lighter. Reactants and products are each at their lowest found, and apart, from runs that aren't among those timed here. Atoms count as bonded within 1.22 times the sum of their covalent radii plus 0.1 Å, and hollows of different stacking aren't told apart.", "search": "The learned potential PET-MAD began 18 scans and 40 guesses with the bonds half made, and refined the lowest, which it also tried at 24 other places. Another learned potential climbed from 32 copies of the lowest tops. DFT tried 1 of the lowest paths, and a lower one may exist. Moves between sites and conformers are taken to be faster than the step. One calculator jumped between all these structures, which is the likely cause of any warning on its trajectory's energy.", "known_errors": ["Against 15 barriers of small molecules on Ru, Rh, Ir and NiAl, derived from measurements (three are those of functionals that match molecular beams, one of them RPBE), the mean absolute error was 0.41 eV (46% of the mean size) in rev-vdW-DF2, 0.50 (55%) in r²SCAN+rVV10, 0.35 (39%) in optB88-vdW and 0.16 (18%) in RPBE. On average rev-vdW-DF2 put the 7 from the gas 0.56 eV (77%) too low, the 5 splittings on the surface 0.29 eV (31%) too low and the 3 recombinations 0.28 eV (22%) too high. In rev-vdW-DF2, 29 differences between them of over 0.2 eV (0.87 on average) were 58% off, and 86% had the right sign. So rev-vdW-DF2 missed our pass mark (0.2 eV and 25%, with differences under 50% off and 85% right in sign). RPBE met it. Trends between faces are barely tested. No measured case had a halogen, a precursor or a large ligand, or was on Mo or a silicide.", "No measured case had B, Si, P, a bare cluster or a C–C scission, and the error in an energy of formation grows with each atom.", "A random 162 steps were searched again on PET-MAD alone, about three times as hard and from another seed. In rev-vdW-DF2 its top was over 0.1 eV lower (about 14% of a typical barrier) in 24, and that much higher in 11. Only 10 of the lower ones were converged saddles that lead to the products, and those were at most 0.5 eV lower.", "As a test of the program alone, VASP made r²SCAN+rVV10 single points on the same structures for 1099 steps of smaller fragments without spin. Its barriers differed from our DFT code's by a mean 0.004 eV (0.6% of their mean size), and by at most 0.03."], "outcome": "The top is a saddle that was converged on DFT's forces, with a negative curvature along its mode. DFT relaxations from its two sides gave the structures before and after it. Those could stop at 0.05 eV/Å, so either may be a shelf and no true minimum.", "top_above_the_reactants_eV": {"rev-vdW-DF2": 0.76, "r²SCAN+rVV10": 0.79, "optB88-vdW": 0.78, "RPBE": 0.91, "range": "0.15 eV, 19% of their mean size (0.03 eV without RPBE)"}, "reaction_energy_eV": {"rev-vdW-DF2": 0.34, "r²SCAN+rVV10": 0.34, "optB88-vdW": 0.36, "RPBE": 0.51, "range": "0.17 eV, 44% of their mean size (0.02 eV without RPBE)", "signs": "agree"}, "rates": {"about": "By transition-state theory, at kT/h over the highest in free energy of the top and the two sides, with no tunnelling, diffusion or count of equivalent paths. Where two fragments meet, a constant is per site, and is to be multiplied by both coverages. The adsorbate's atoms vibrate harmonically on a rigid slab, with imaginary modes and those under 50 cm⁻¹ raised to that, which understates the entropy of what is loosely bound.", "°C": [200, 300, 400], "forward": {"rev-vdW-DF2_zero_point_change_to_the_top_eV": -0.02, "rev-vdW-DF2_prefactor_over_the_top_at_300_°C_per_s": "4.6e+12", "log10_rate_constant_per_s": {"rev-vdW-DF2": [4.8, 6.2, 7.2], "r²SCAN+rVV10": [4.4, 5.9, 6.9], "optB88-vdW": [4.6, 6.0, 7.1], "RPBE": [3.2, 4.8, 6.0], "range": [1.6, 1.4, 1.2], "range_without_RPBE": [0.4, 0.3, 0.3]}}, "backward": {"rev-vdW-DF2_zero_point_change_to_the_top_eV": -0.02, "rev-vdW-DF2_prefactor_over_the_top_at_300_°C_per_s": "4.5e+12", "log10_rate_constant_per_s": {"rev-vdW-DF2": [8.4, 9.1, 9.7], "r²SCAN+rVV10": [8.0, 8.8, 9.4], "optB88-vdW": [8.4, 9.2, 9.7], "RPBE": [8.6, 9.3, 9.8], "range": [0.6, 0.5, 0.4], "range_without_RPBE": [0.4, 0.4, 0.3]}}}, "in_rev-vdW-DF2": {"apart": {"SiC*": "C to 2 Al and 1 Rh; Si to 2 Al and 1 Rh", "C*": "C to 2 Al and 2 Rh", "Si*": "Si to 2 Al and 2 Rh"}, "along_the_path": {"before": {"eV_against_the_top_on_the_structures_mesh": -0.76, "parting_C1–Si2_Å": 1.81, "bonded": "C to 2 Al and 1 Rh; Si to 1 Al and 2 Rh"}, "top": {"eV_against_the_top_on_the_structures_mesh": 0.0, "parting_C1–Si2_Å": 2.85, "bonded": "C to 2 Al and 2 Rh; Si to 2 Al and 2 Rh"}, "after": {"eV_against_the_top_on_the_structures_mesh": -0.01, "parting_C1–Si2_Å": 3.09, "bonded": "C to 2 Al and 2 Rh; Si to 2 Al and 2 Rh"}}, "at_the_top": {"bonds_to_the_slab_Å": {"C1–Al(s)": [1.91, 1.91], "C1–Rh(s)": [2.13, 2.2], "Si2–Rh(s)": [2.32, 2.4], "Si2–Al(s)": [2.79, 2.83]}, "bader_charge_e": -1.19, "bader_charges_e": {"C1": -1.66, "Si2": 0.48}, "work_function_eV": {"clean": 5.05, "with_it": 5.0}, "d_band_centre_of_the_bonded_atoms_when_clean_eV": -1.61, "largest_move_of_a_slab_atom_Å": 0.38, "wavenumbers_cm-1": "61 189 254 291 379 774", "structure_Å": "C1 0.00 0.00 0.55; Si2 0.85 -2.45 1.73; Al(s) 1.12 1.49 0.12; Al(s) -1.13 -1.45 0.03; Rh(s) 1.72 -1.19 -0.12; Rh(s) -1.61 1.19 -0.17; Al(s) 2.69 -3.67 -0.05; Rh(s) 0.07 -3.69 -0.08"}}, "doubts": ["Some of these results are doubtful; see the notes after them."], "notes_on_the_results": {"doubts": ["On a rigid slab the saddle has no imaginary mode, so its lowest one is left out of the rates."]}, "run_times": ["a search for a fragment's poses with the learned potential PET-MAD (66 atoms): 86 s on 16 vCPUs (AMD EPYC).", "a search for a step's saddles with the learned potential PET-MAD (66 atoms): 536 s on 16 vCPUs (Intel Xeon).", "rev-vdW-DF2 search for a saddle and its ends in our DFT code, with the learned potential PET-MAD choosing the steps (66 atoms): 438 s on 16 vCPUs (Intel Xeon).", "rev-vdW-DF2 relaxation of a slab in our DFT code (64 atoms): 21 s on 16 vCPUs (AMD EPYC).", "rev-vdW-DF2 single point on a slab in our DFT code, with a search for lower electronic states, 3 runs (64 to 66 atoms): 12 to 201 s each on 16 vCPUs (AMD EPYC).", "r²SCAN+rVV10 single point on a slab in our DFT code, with a search for lower electronic states, 2 runs (64 to 66 atoms): 55 to 252 s each on 16 vCPUs (AMD EPYC, Intel Xeon).", "optB88-vdW single point on a slab in our DFT code, with a search for lower electronic states, 2 runs (64 to 66 atoms): 19 to 33 s each on 16 vCPUs (AMD EPYC).", "RPBE single point on a slab in our DFT code, with a search for lower electronic states, 2 runs (64 to 66 atoms): 16 to 33 s each on 16 vCPUs (AMD EPYC, Intel Xeon).", "searches for saddles and their ends with a learned potential, and not DFT (66 atoms): 5 s on one shared H100.", "rev-vdW-DF2 force constants of an adsorbate by finite differences in our DFT code (66 atoms): 265 s on 16 vCPUs (Intel Xeon)."]}